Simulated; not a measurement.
{"formula": "Li2ZnBr4", "space_group": "Pnma", "property": "electric field gradients and quadrupole couplings", "method": {"name": "r²SCAN", "program": "dft", "known_error": "In our tests on 74 crystals, 83 quadrupole couplings of various elements lay typically 10% from the measured ones, and within 25% four times in five, though small ones can be far off."}, "notes": ["The gradients are for atoms at rest. Vzz is the tensor's principal value of largest size. A coupling is the size of eQVzz/h, for the isotope's tabulated quadrupole moment Q (Stone, IAEA, INDC(NDS)-0833, 2021). A site's number counts its element's sites in the structure's order.", "The remaining notes are on the crystal's structure and ground state.", "The gap of a halide in r²SCAN is typically 25 to 35% too narrow, by our tests."], "values": {"sites": {"Li1": {"Vzz_1e21_V_per_m2": 0.024, "asymmetry": 0.44, "isotope": "7Li", "quadrupole_coupling_size_MHz": 0.023, "highest_NQR_line_MHz": 0.012}, "Li2": {"Vzz_1e21_V_per_m2": 0.018, "asymmetry": 0.48, "isotope": "7Li", "quadrupole_coupling_size_MHz": 0.018, "highest_NQR_line_MHz": 0.009}, "Zn": {"Vzz_1e21_V_per_m2": -1.32, "asymmetry": 0.4, "isotope": "67Zn", "quadrupole_coupling_size_MHz": 3.91, "highest_NQR_line_MHz": 1.14}, "Br1": {"Vzz_1e21_V_per_m2": 18.2, "asymmetry": 0.37, "Vzz_axis": "towards a neighbouring Zn", "isotope": "79Br", "quadrupole_coupling_size_MHz": 136, "highest_NQR_line_MHz": 69.3}, "Br2": {"Vzz_1e21_V_per_m2": 24.4, "asymmetry": 0.07, "Vzz_axis": "along c (towards a neighbouring Zn)", "isotope": "79Br", "quadrupole_coupling_size_MHz": 182, "highest_NQR_line_MHz": 91.3}, "Br3": {"Vzz_1e21_V_per_m2": 18.9, "asymmetry": 0.23, "Vzz_axis": "towards a neighbouring Zn", "isotope": "79Br", "quadrupole_coupling_size_MHz": 141, "highest_NQR_line_MHz": 71.3}}}, "structure": {"cell": {"a": 13.609, "b": 7.878, "c": 6.465}, "sites": [["Li", "4a", 0, 0, 0], ["Li", "4c", 0.2335, 0.25, 0.5017], ["Zn", "4c", 0.4127, 0.25, 0.0909], ["Br", "4c", 0.0749, 0.25, 0.2505], ["Br", "4c", 0.4109, 0.25, 0.7228], ["Br", "8d", 0.1662, 0.5076, 0.7515]], "relaxed_in": "r²SCAN", "starting_structure": "a measured one from the Crystallography Open Database"}, "ground_state": {"method": "r²SCAN", "program": "dft", "energy_above_hull_meV_per_atom": 3, "magnetic_order": "none"}, "notes_on_the_results": {"notes": ["By Löwdin's projections, Br1's p orbital along the axis of Vzz holds 1.81 electrons, and the two across it 1.93 each on average; Br2's p orbital along the axis of Vzz holds 1.78 electrons, and the two across it 1.94 each on average; Br3's p orbital along the axis of Vzz holds 1.80 electrons, and the two across it 1.93 each on average. These counts move charge from anions to cations, so they compare only between sites with like neighbours, and to about 0.03 electron. In our tests an imbalance of under 0.2 electron followed the gradient poorly."]}, "run_times": {"this_property": ["r²SCAN single point with electric field gradients (28 atoms, 60 k-points): 9 s on 16 vCPUs (AMD EPYC).", "r²SCAN single point (28 atoms, 60 k-points): 18 s on 16 vCPUs (AMD EPYC).", "Together these used 7.2 vCPU-minutes."]}}